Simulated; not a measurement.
{"formula": "K2S3O6", "space_group": "Pnma", "property": "dielectric response", "method": {"name": "r²SCAN perturbation theory, at 0 K", "program": "dft", "known_error": "In our tests against measurements, in r²SCAN, electronic permittivities of main-group and closed-shell compounds were typically 4% too high (65 crystals), and static ones under 20 were 4% off (85, mostly measured at room temperature)."}, "notes": ["The indices and the reflectance, at normal incidence, hold well below the gap and above the vibrations, and the polarisability is by Clausius and Mossotti's relation. A single permittivity is a mean over directions, and the single index and the reflectance follow from the mean electronic permittivity. The principal indices are listed lowest first, and the birefringence is their spread.", "Tensors have x along a and y in the plane of a and b, and a Born tensor is that of the atom at its site's listed position, with a row for each direction of the field. An element's sites are numbered in the structure's order.", "The listed frequencies are harmonic, at Γ and transverse, with each degenerate set given once. Stability away from Γ wasn't calculated.", "The remaining notes are on the crystal's structure and ground state.", "The gap in r²SCAN is typically 20 to 30% too narrow, by our tests."], "caution": "Some of these results are doubtful; see the notes after them.", "values": {"static_permittivity": 5.56, "electronic_permittivity": 2.42, "ionic_permittivity": 3.14, "refractive_index": 1.56, "principal_refractive_indices": [1.496, 1.568, 1.603], "birefringence": 0.107, "reflectance_below_the_gap": 0.047, "electronic_polarisability_Å3_per_formula_unit": 14.8, "static_permittivity_tensor": [[6.06, 0, 0], [0, 5.61, 0], [0, 0, 5.02]], "electronic_permittivity_tensor": [[2.57, 0, 0], [0, 2.24, 0], [0, 0, 2.46]], "born_charges_e": [{"site": "K1", "mean": 1.25, "tensor": [[1.37, 0, 0.01], [0, 1.14, 0], [-0.1, 0, 1.23]]}, {"site": "K2", "mean": 1.29, "tensor": [[1.14, 0, 0.22], [0, 1.38, 0], [0.16, 0, 1.35]]}, {"site": "S1", "mean": 2.85, "tensor": [[2.63, 0, 0.53], [0, 2.51, 0], [-0.03, 0, 3.4]]}, {"site": "S2", "mean": -0.54, "tensor": [[-0.85, 0, -0.27], [0, -0.1, 0], [-0.29, 0, -0.67]]}, {"site": "S3", "mean": 2.85, "tensor": [[3.71, 0, -0.36], [0, 2.54, 0], [0.36, 0, 2.3]]}, {"site": "O1", "mean": -1.31, "tensor": [[-1.22, 0, -0.34], [0, -0.89, 0], [-0.44, 0, -1.82]]}, {"site": "O2", "mean": -1.32, "tensor": [[-2.13, 0, 0.16], [0, -0.8, 0], [0.14, 0, -1.02]]}, {"site": "O3", "mean": -1.24, "tensor": [[-0.89, 0.12, 0.01], [0.23, -1.4, -0.4], [0.24, -0.56, -1.43]]}, {"site": "O4", "mean": -1.29, "tensor": [[-1.43, -0.58, -0.39], [-0.39, -1.49, -0.32], [-0.09, -0.24, -0.95]]}], "infrared_active_frequencies_cm-1": [40, 45, 63, 74, 77, 78, 89, 90, 97, 105, 117, 118, 119, 126, 132, 136, 141, 145, 153, 164, 248, 250, 253, 256, 257, 316, 405, 405, 419, 421, 521, 524, 528, 529, 547, 548, 586, 587, 648, 655, 1015, 1018, 1047, 1049, 1209, 1223, 1223, 1228, 1243, 1251], "permittivity_that_each_adds": [0.28, 0.03, 0.09, 0.03, 0.04, 0.43, 0.0, 0.02, 0.04, 0.34, 0.02, 0.0, 0.22, 0.03, 0.0, 0.13, 0.32, 0.4, 0.26, 0.0, 0.0, 0.0, 0.0, 0.0, 0.0, 0.0, 0.0, 0.0, 0.01, 0.01, 0.02, 0.0, 0.0, 0.0, 0.01, 0.02, 0.12, 0.06, 0.02, 0.01, 0.01, 0.03, 0.01, 0.0, 0.01, 0.02, 0.03, 0.05, 0.01, 0.0], "other_optical_frequencies_cm-1": [23, 40, 40, 45, 46, 46, 49, 60, 62, 62, 67, 68, 74, 76, 78, 80, 85, 89, 97, 97, 101, 104, 106, 117, 119, 124, 126, 131, 135, 136, 143, 143, 143, 145, 146, 148, 169, 245, 246, 254, 255, 258, 258, 259, 316, 318, 320, 404, 405, 427, 427, 519, 520, 520, 523, 524, 530, 531, 532, 545, 552, 581, 616, 671, 674, 1014, 1023, 1061, 1061, 1209, 1209, 1213, 1214, 1221, 1223, 1224, 1226, 1230, 1257], "highest_polar_longitudinal_frequency_cm-1": 1271}, "measured": ["Measured: refractive index 1.602 (K5_1 type, at 589 nm, greatest principal value).", "Measured: refractive index 1.4934 (K5_1 type, at 589 nm, least principal value).", "Measured: refractive index 1.5641 (K5_1 type, at 589 nm, middle principal value).", "Measured: static permittivity 5.7 (293 K, at 1.8 MHz)."], "structure": {"cell": {"a": 9.819, "b": 5.726, "c": 13.688}, "sites": [["K", "4c", 0.1322, 0.25, 0.0906], ["K", "4c", 0.1766, 0.25, 0.7607], ["S", "4c", 0.0313, 0.25, 0.3216], ["S", "4c", 0.0929, 0.25, 0.4699], ["S", "4c", 0.3053, 0.25, 0.4697], ["O", "4c", 0.3255, 0.25, 0.5757], ["O", "4c", 0.3838, 0.25, 0.1651], ["O", "8d", 0.0828, 0.0375, 0.2761], ["O", "8d", 0.1445, 0.5381, 0.9227]], "relaxed_in": "r²SCAN", "starting_structure": "a measured one from the Crystallography Open Database"}, "ground_state": {"method": "r²SCAN", "program": "dft", "energy_above_hull_meV_per_atom": 41, "magnetic_order": "none"}, "notes_on_the_results": {"notes": ["Of the 3.14 that the ions add to the mean permittivity, 0.43 comes from the vibration at 78 cm⁻¹ (kinetic energy 86% K), 0.40 from that at 145 cm⁻¹ (75% K and 16% O) and 0.34 from that at 105 cm⁻¹ (67% K and 31% O). The lowest vibration that adds 0.1 or more is at 40 cm⁻¹ (51% O, 37% S and 11% K), and adds 0.28. The polar vibrations' mean frequency, weighted by what each adds and taken over inverse squares, is 88 cm⁻¹.", "The lowest optical vibration's kinetic energy is 48% O and 47% S, and the highest one's 56% O and 44% S.", "The lowest vibration at Γ, at 23 cm⁻¹, is too near zero to tell whether the crystal would distort.", "The structure's symmetry forbids piezoelectricity.", "The remaining notes are on the crystal's structure and ground state.", "The crystal's relaxation moved far from the starting structure."]}, "run_times": {"this_property": ["r²SCAN DFPT Γ-point phonons, permittivity and Born charges with their ground state (44 atoms, 16 k-points, further k-points of its own for the field's response): 3.3 min on 16 vCPUs (Intel Xeon)."]}}